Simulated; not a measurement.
{"formula": "Ba2ZnAs2", "space_group": "Cmc2_1", "property": "electric field gradients and quadrupole couplings", "method": {"name": "r²SCAN+rVV10", "program": "dft", "known_error": "In our tests on 74 crystals, 83 quadrupole couplings of various elements lay typically 10% from the measured ones, and within 25% four times in five, though small ones can be far off."}, "notes": ["The gradients are for atoms at rest. Vzz is the tensor's principal value of largest size. A coupling is the size of eQVzz/h, for the isotope's tabulated quadrupole moment Q (Stone, IAEA, INDC(NDS)-0833, 2021). A site's number counts its element's sites in the structure's order."], "caution": "Some of these results are doubtful; see the notes after them.", "structure": {"cell": {"a": 4.396, "b": 18.194, "c": 7.888}, "sites": [["Ba", "4a", 0, 0.029, 0], ["Ba", "4a", 0, 0.2094, 0.316], ["Zn", "4a", 0, 0.3837, 0.098], ["As", "4a", 0, 0.1607, 0.7201], ["As", "4a", 0, 0.4258, 0.799]], "relaxed_in": "r²SCAN+rVV10", "starting_structure": "a calculated one from the Alexandria database"}, "values": {"sites": {"Ba1": {"Vzz_1e21_V_per_m2": 4.9, "asymmetry": 0.9, "isotope": "137Ba", "quadrupole_coupling_size_MHz": 28.0, "highest_NQR_line_MHz": 15.8}, "Ba2": {"Vzz_1e21_V_per_m2": 12.1, "asymmetry": 0.42, "isotope": "137Ba", "quadrupole_coupling_size_MHz": 69.0, "highest_NQR_line_MHz": 35.5}, "Zn": {"Vzz_1e21_V_per_m2": 10.8, "asymmetry": 0.07, "isotope": "67Zn", "quadrupole_coupling_size_MHz": 31.9, "highest_NQR_line_MHz": 9.55}, "As1": {"Vzz_1e21_V_per_m2": 10.1, "asymmetry": 0.73, "Vzz_axis": "along a", "isotope": "75As", "quadrupole_coupling_size_MHz": 75.9, "highest_NQR_line_MHz": 41.1}, "As2": {"Vzz_1e21_V_per_m2": -12.6, "asymmetry": 0.95, "Vzz_axis": "along a", "isotope": "75As", "quadrupole_coupling_size_MHz": 95.0, "highest_NQR_line_MHz": 54.1}}}, "ground_state": {"method": "r²SCAN+rVV10", "program": "dft", "energy_above_hull_meV_per_atom": 38, "magnetic_order": "none"}, "notes_on_the_results": {"notes": ["By Löwdin's projections, As1's p orbital along the axis of Vzz holds 1.37 electrons, and the two across it 1.43 each on average; As2's p orbital along the axis of Vzz holds 1.43 electrons, and the two across it 1.35 each on average. These counts move charge from anions to cations, so they compare only between sites with like neighbours, and to about 0.03 electron. In our tests an imbalance of under 0.2 electron followed the gradient poorly.", "Where the asymmetry is near 1, Vzz's sign and axis say little.", "The remaining notes are on the crystal's structure and ground state.", "The crystal lies 38 meV per atom above another structure of this formula, a measured one (COD 4315625) in space group Ibam.", "In r²SCAN+rVV10, a gap as narrow as this crystal's is often half the real one, or less."]}, "run_times": {"this_property": ["r²SCAN+rVV10 single point with electric field gradients (10 atoms, 120 k-points): 36 s on 4 vCPUs (AMD EPYC).", "r²SCAN+rVV10 single point (10 atoms, 120 k-points): 52 s on 4 vCPUs (AMD EPYC).", "Together these used 5.9 vCPU-minutes."]}}